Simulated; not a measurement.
{"formula": "KCuMnBr5", "space_group": "C2/c", "property": "band gap", "method": {"name": "HSE06, without phonons or spin–orbit coupling", "program": "dft", "known_error": "In our tests on 44 magnetic insulators of 3d metals, HSE06 missed the measured gap, mostly an edge of absorption, by 0.7 eV on average, and was usually too wide."}, "notes": ["The least direct gap is taken within one spin.", "HSE06's band edges were sought on its k-mesh, at points where the ground state's bands lie at or near their edges, and where its own levels pointed to a narrower gap. So a place that symmetry doesn't fix is usually taken from those bands, and is only rough.", "HSE06 can hold up moments and open a false gap in a compound that is really a metal, as many with one d electron or a mixed valence are.", "Coordinates of k are in the reciprocal axes of the conventional cell.", "The remaining notes are on the crystal's structure and ground state.", "r²SCAN binds monovalent Cu in halides too weakly against divalent Cu and the metal, by 0.3 to 0.5 eV for each Cu atom in our tests against measurement. So it makes the real CuCl, CuBr and CuI unstable, and halides with less Cu too stable.", "r²SCAN+U+rVV10 can choose the wrong magnetic order, or give one to a crystal that really has none."], "caution": "The crystal's structure or ground state is in some doubt; see the notes after the results.", "structure": {"cell": {"a": 8.409, "b": 12.283, "c": 9.679, "beta": 111.66}, "sites": [["K", "4e", 0, 0.3365, 0.25], ["Cu", "4e", 0, 0.6752, 0.25], ["Mn", "4a", 0, 0, 0], ["Br", "4e", 0, 0.0739, 0.25], ["Br", "8f", 0.09, 0.2069, 0.5961], ["Br", "8f", 0.1712, 0.4457, 0.9414]], "relaxed_in": "r²SCAN+U+rVV10 (U = 1.7 eV on Mn)", "starting_structure": "a calculated one from the Alexandria database"}, "values": {"band_gap_eV": 0.81, "gap_type": "indirect", "valence_top_at": "zone-boundary point k = (0.5, 0.5, 0)", "conduction_bottom_at": "near k = (0, 1, 0.39)", "least_direct_gap_eV": 0.91, "least_direct_gap_at": "near k = (0.51, 0.25, −0.09)", "sizes_of_the_largest_moments_within_atomic_spheres_μB": {"Mn": 4.48, "Cu": 0.57}}, "ground_state": {"method": "r²SCAN+U+rVV10", "program": "dft", "energy_above_hull_meV_per_atom": 64, "band_gap_eV": 0.0, "magnetic_order": "ferrimagnetic"}, "notes_on_the_results": {"notes": ["Both edges belong to the majority spin.", "The structure was relaxed as a metal's, since r²SCAN+U+rVV10 leaves it no gap.", "The remaining notes are on the crystal's structure and ground state.", "The gap depends on the magnetic order: on the k-points of the final runs in r²SCAN+U+rVV10, an order with opposed spins at +7.9 meV per Mn has a gap of about 0.3 eV, where the given order has none.", "The crystal comes out as a metal with its U, which suits insulators: a U favours moments, and an order of charges or orbitals that would open a gap can be missed."]}, "run_times": {"this_property": ["HSE06 single point with band energies, 3 runs (16 atoms, 45 k-points, spin-polarised): from 88 s to 2.3 min (both of those: bands at 8 k-points) on 32 vCPUs (Intel Xeon), summing to 5.7 min.", "PBEsol+U single point, 2 runs (16 atoms, 9 k-points, spin-polarised): 11 to 16 s each on 4 vCPUs (Intel Xeon).", "PBEsol+U search for the lowest filling of the orbitals (16 atoms, 9 k-points, spin-polarised, light settings): 21 s on 4 vCPUs (Intel Xeon).", "Together these used 3.1 vCPU-hours."]}}